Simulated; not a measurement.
{"formula": "Y3GeS2", "space_group": "P-3m1", "property": "Bader charges", "method": {"name": "r²SCAN, with Bader's analysis of the density", "program": "our DFT code", "known_error": "In our tests on over 100 crystals, our DFT code's and VASP's mean charges of an element differed by 0.01 e in the median, and by about 0.3 e at most, in perchlorates, where our DFT code's match a calculation with all the electrons."}, "notes": ["Sites are numbered by element in the order of the structure's list, and are given only where an element's atoms differ by 0.05 e or more.", "A Bader charge is not an oxidation state: in a salt it's usually smaller, and in an alloy it also counts how the atoms share the space.", "Our own script averages the atoms' charges, and gives any maximum of the density on a bond between two like atoms of a non-metal or metalloid to those atoms.", "Electrons between the atoms, as in an electride, count as an atom's unless the density has a maximum there."], "caution": "The crystal's structure or ground state is in some doubt; see the notes after the results.", "structure": {"cell": {"a": 4.023, "c": 9.779}, "sites": [["Y", "1a", 0, 0, 0], ["Y", "2d", "1/3", "2/3", 0.3361], ["Ge", "1b", 0, 0, 0.5], ["S", "2d", "1/3", "2/3", 0.8412]], "relaxed_in": "r²SCAN", "starting_structure": "a calculated one from the Materials Project"}, "values": {"mean_charges_e": {"Y": 1.76, "Ge": -2.06, "S": -1.61}, "charges_of_unlike_sites_e": {"Y1": 1.84, "Y2": 1.72}, "mean_basin_volumes_Å3": {"Y": 15.7, "Ge": 32.6, "S": 28.7}}, "ground_state": {"method": "r²SCAN", "program": "our DFT code", "energy_above_hull_meV_per_atom": 64, "magnetic_order": "none"}, "notes_on_the_results": {"notes": ["The remaining notes are on the crystal's structure and ground state.", "The crystal lies 64 meV per atom above another structure of this formula, one built by analogy with a form of Ce₃GeS₂, in space group Immm."]}, "run_times": {"this_property": ["Our DFT code, r²SCAN single point with Bader charges (6 atoms, 576 k-points): 18 s on 4 vCPUs (Intel Xeon)."]}}